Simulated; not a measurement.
{"formula": "Y4GaSb", "space_group": "C2/c", "property": "Bader charges", "method": {"name": "r²SCAN, with Bader's analysis of the density", "program": "our DFT code", "known_error": "In our tests on over 100 crystals, our DFT code's and VASP's mean charges of an element differed by 0.01 e in the median, and by about 0.3 e at most, in perchlorates, where our DFT code's match a calculation with all the electrons."}, "notes": ["A Bader charge is not an oxidation state: in a salt it's usually smaller, and in an alloy it also counts how the atoms share the space.", "Our own script averages the atoms' charges, and gives any maximum of the density on a bond between two like atoms of a non-metal or metalloid to those atoms.", "Electrons between the atoms, as in an electride, count as an atom's unless the density has a maximum there.", "The values leave out spin–orbit coupling.", "The remaining notes are on the crystal's structure and ground state.", "r²SCAN can give a metal moments that are too large, or that the real one lacks, and can choose the wrong order."], "structure": {"cell": {"a": 9.088, "b": 13.577, "c": 6.38, "beta": 119.56}, "sites": [["Y", "8f", 0.1162, 0.1809, 0.0844], ["Y", "8f", 0.2057, 0.4279, 0.2962], ["Ga", "4e", 0, 1.0002, 0.25], ["Sb", "4e", 0, 0.6238, 0.25]], "relaxed_in": "r²SCAN", "starting_structure": "a calculated one from the Alexandria database"}, "values": {"mean_charges_e": {"Y": 1.14, "Ga": -2.28, "Sb": -2.28}, "mean_basin_volumes_Å3": {"Y": 23.2, "Ga": 34.1, "Sb": 44.5}}, "ground_state": {"method": "r²SCAN", "program": "our DFT code", "energy_above_hull_meV_per_atom": 88, "magnetic_order": "ferromagnetic"}, "run_times": {"this_property": ["Our DFT code, r²SCAN single point with Bader charges, 2 runs (12 atoms, 288 k-points, spin-polarised): 42 s to 3.3 min each on 16 vCPUs."]}}